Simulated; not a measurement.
{"formula": "Bi2O3", "space_group": "P4_2/nmc", "property": "orbital make-up of the electronic states", "method": {"name": "r²SCAN, with Löwdin's projections of the states", "program": "our DFT code", "known_error": "In our tests on 61 crystals, our DFT code and VASP agreed within 0.05 eV on a centre and 1 point on a share nine times in ten, but another choice of orbitals often changes a share by 10 to 60% of itself, and typically moves a centre by 0.1 eV, or by 0.3 for an early metal's d and 0.7 for a metal's p."}, "notes": ["Our DFT code projects the states on free atoms' orbitals, made orthogonal by Löwdin's method, and our own script averages over energy, so counts and shares are approximate.", "A shell's centre is the mean energy of the middle 80% of its filled states, over all its element's atoms, and its marks are the means around their 10% and 90% points. Its count includes its share of the bonds, so a formally empty shell has one too.", "What a shell has below the lowest energy that is counted, as in the 2s bands of N, O and F, is left out, so its count can be short.", "Energies are from the valence-band top, and states are counted down to −12 eV, or −17 for Bi 6s. A shell may have gaps between its marks, so its centre is a mean and needn't be a level. Weight in a distant band can pull a mark far out, and the centre too.", "The shares of the highest filled and the lowest empty state are means over any states that are degenerate with them. Those within 0.3 eV can differ, since a flatter band nearby can outweigh that state.", "The rest of the states lies in shells that aren't named, such as most elements' outer s, or in no orbital, as between the atoms.", "These states are calculated without spin–orbit coupling, which would split Bi 6p.", "The remaining notes are on the crystal's structure and ground state.", "A measured crystal that otherwise matches it is reported with a distortion to a lower symmetry, which the calculated one lacks.", "The gap in r²SCAN is typically 20 to 30% too narrow, by our tests.", "With spin–orbit coupling a gap in r²SCAN is usually too narrow, so it needn't be nearer the real one than the gap without."], "structure": {"origin_choice": 2, "cell": {"a": 7.762, "c": 5.665}, "sites": [["Bi", "8g", 0.25, 0.0047, 0.0062], ["O", "4d", 0.25, 0.25, 0.3517], ["O", "8f", 0.5499, 0.4501, 0.25]], "relaxed_in": "r²SCAN", "starting_structure": "a calculated one from the Open Quantum Materials Database"}, "values": {"filled_shells": {"Bi 6s": {"electrons_per_atom": 1.7, "centre_eV": -8.12, "lower_mark_eV": -10.3, "upper_mark_eV": -1.1}, "Bi 6p": {"electrons_per_atom": 1.4, "centre_eV": -3.34, "lower_mark_eV": -5.0, "upper_mark_eV": -1.1}, "O 2p": {"electrons_per_atom": 5.0, "centre_eV": -2.28, "lower_mark_eV": -5.5, "upper_mark_eV": -0.5}}, "shares_within_0.3_eV_of_the_valence_band_top_percent": {"O 2p": 77, "Bi 6s": 14, "Bi 6p": 7, "the rest": 2}, "shares_within_0.3_eV_of_the_conduction_band_bottom_percent": {"Bi 6p": 66, "O 2p": 11, "Bi 6s": 5, "the rest": 17}, "shares_of_the_highest_filled_state_percent": {"O 2p": 78, "Bi 6s": 16, "Bi 6p": 4, "the rest": 2}, "shares_of_the_lowest_empty_state_percent": {"Bi 6p": 70, "O 2p": 8, "Bi 6s": 4, "the rest": 18}}, "ground_state": {"method": "r²SCAN", "program": "our DFT code", "energy_above_hull_meV_per_atom": 13, "magnetic_order": "none"}, "notes_on_the_results": {"notes": ["The remaining notes are on the crystal's structure and ground state.", "The crystal lies 13 meV per atom above another structure of this formula, a measured one (COD 1526458) in space group P2_1/c."]}, "run_times": {"this_property": ["Our DFT code, r²SCAN single point with density of states (20 atoms, 80 k-points, 490-point k-mesh for the density of states): 22 s on 16 vCPUs (AMD EPYC)."]}}